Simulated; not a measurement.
{"formula": "Fe2(SeO3)3", "space_group": "P6_3/m", "property": "relaxed structure and ground state", "method": {"name": "r²SCAN0", "program": "dft", "in_general": "The crystal is relaxed with density functional theory in a plane-wave PAW code, using r²SCAN0, a hybrid of r²SCAN with a quarter of exact exchange, with spin. DFT starts from a learned potential's guess (PET-MAD or PET-OMat) where that lies near the starting structure, and from the starting structure too where the guess goes far. A few collinear magnetic orders are tried wherever a moment survives, and the relaxation keeps the starting symmetry unless such an order lowers it. All this is at 0 K, for perfectly ordered crystals, without zero-point energy, spin–orbit coupling, a Hubbard U or long-range dispersion forces. Here r²SCAN relaxes each crystal first and searches its magnetic orders. r²SCAN0 then relaxes it again on a coarser k-mesh, and its energy is corrected to the usual mesh by the change that r²SCAN shows between the two. In HSE06, where we tested it, that leaves an error of about 2 meV per atom in an insulator, and up to 20 in a metal. Where both functionals give a crystal no moments and a gap of over 0.15 eV, and r²SCAN shows that the coarser mesh displaces its structure, that is corrected in the same way."}, "structure": {"cell": {"a": 7.906, "c": 7.305}, "sites": [["Fe", "4f", "1/3", "2/3", 0.0466], ["Se", "6h", 0.3058, 0.0326, 0.25], ["O", "6h", 0.1222, 0.5196, 0.25], ["O", "12i", 0.1757, 0.7555, 0.5716]], "relaxed_in": "r²SCAN0", "starting_structure": "a measured one from the Crystallography Open Database", "before_relaxation": {"space_group": "P6_3/m", "cell": {"a": 7.872, "c": 7.326}, "sites": [["Fe", "4f", "1/3", "2/3", 0.0461], ["Se", "6h", 0.3037, 0.0338, 0.25], ["O", "6h", 0.1197, 0.5204, 0.25], ["O", "12i", 0.1794, 0.7627, 0.5707]]}}, "values": {"volume_Å3_per_atom": 14.12, "density_g_per_cm3": 4.14, "formation_energy_eV_per_atom": -1.237, "band_gap_eV": 5.04, "least_direct_gap_eV": 5.07, "magnetic_order": "antiferromagnetic", "net_spin_moment_μB_per_formula_unit": 0.0, "largest_atomic_spin_moment_μB": 4.06}, "measured": ["Measured at an unlisted temperature: a = 7.872 Å and c = 7.326 Å (Kovrugin et al., The Journal of Physical Chemistry C, 2016; COD 1542288). The relaxed volume is 0.6% larger. In the measured cell, the relaxed fractional coordinates put every atom within 0.05 Å of its measured place."], "notes_on_the_results": {"notes": ["Relaxed Fe₂(SeO₃)₃: space group P6_3/m, 28 atoms in the primitive cell, 14.12 Å³ per atom, 4.14 g/cm³", "Neighbours: Fe has 6 O (3 at 1.91 and 3 at 2.10 Å) [FeO₆ octahedron, angles 75 to 101°]. Se has 3 O (2 at 1.67 and 1 at 1.71 Å) [SeO₃ trigonal pyramid]. O1 has 1 Se at 1.71 Å and 2 Fe at 2.10 Å. O2 has 1 Se at 1.67 Å and 1 Fe at 1.91 Å (Se–O–Fe 146°). The shortest Fe–Fe distance is 2.97 Å.", "Formation energy: −1.237 eV per atom, from ferromagnetic bcc Fe (space group Im-3m), trigonal Se (space group P3_121) and O₂ molecules.", "Magnetism: antiferromagnetic, with no net moment. Spins are opposed in all of the Fe–Fe pairs at 2.97 Å. The spins form alternating (111) layers, 1.7 Å apart. The moments within atomic spheres, whose radii are about 0.4 of each atom's shortest bond and so grow with it, are Fe ±4.06, O2 ±0.08 μB. r²SCAN searched the magnetic orders from 12 collinear starts, and its best with opposed spins was then relaxed in r²SCAN0, as were parallel spins. In r²SCAN0 it lies 11.0 meV per Fe below them. In r²SCAN itself, the best order with opposed spins lies 40 meV per Fe below parallel spins.", "r²SCAN had relaxed the crystal to 14.32 Å³ per atom.", "Band gap (r²SCAN0): 5.04 eV, indirect, from a point near k = (0.19, 0.12, 0.16) to Γ. At their nearest, the two edges' k-points lie 0.28 Å⁻¹ apart. The least direct gap is 5.07 eV, at Γ. On this structure r²SCAN's gap is 1.97 eV, and its least direct gap is 2.00 eV. Here k is in the reciprocal axes of the conventional cell."]}, "run_times": {"this_calculation": ["The learned potential PET-OMat, first guess at the structure, which DFT may not use (28 atoms): 10 s on 4 vCPUs (AMD EPYC).", "r²SCAN single point, 18 runs: from 7 s (28 atoms, 3×3×3 k-mesh, light settings) to 98 s (28 atoms, 5×5×5 k-mesh, spin-polarised) on 4 vCPUs, summing to 11 min.", "r²SCAN single point, 3 runs (28 atoms, 5×5×5 k-mesh, spin-polarised): 9 to 24 s each on 16 vCPUs, summing to 47 s.", "r²SCAN relaxation, 2 runs (28 atoms, 3×3×3 k-mesh, spin-polarised): 14 s (7 steps) and 15 s (6 steps) on 16 vCPUs (Intel Xeon).", "r²SCAN0 single point, 2 runs (28 atoms, 3×3×3 k-mesh, spin-polarised): 40 to 67 s each on 32 vCPUs (AMD EPYC).", "PBEsol+U single point, 2 runs (28 atoms, 2×2×2 k-mesh, spin-polarised): 9 to 11 s each on 4 vCPUs.", "r²SCAN0 single point, 2 runs (28 atoms, 3×3×3 k-mesh, spin-polarised): 2.2 to 2.4 min each on 32 vCPUs (AMD EPYC).", "r²SCAN0 relaxation, 2 runs (28 atoms, 3×3×3 k-mesh, spin-polarised, 7 steps): 2.1 to 2.3 min each on 32 vCPUs (AMD EPYC).", "r²SCAN single point with band energies, 3 runs (28 atoms, 5×5×5 k-mesh, spin-polarised): from 24 s (bands at 58 k-points) to 37 s (bands at 26 k-points) on 16 vCPUs, summing to 90 s.", "r²SCAN0 single point with band energies (28 atoms, 3×3×3 k-mesh, bands at 3 k-points, spin-polarised): 3.1 min on 16 vCPUs (AMD EPYC).", "Together these used 8.1 vCPU-hours."]}}